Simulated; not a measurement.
{"formula": "C12H24N3O12Tb", "space_group": "R3", "property": "relaxed structure and formation energy", "method": {"name": "r²SCAN+rVV10", "program": "our DFT code", "known_error": "On molecular and organic crystals with hydrogen in our tests, none with a Hubbard U, it put 14 formation energies 0.1 eV per atom below their measured enthalpies, and made volumes 5% too small, on average. Its competing phases and elements may have used any of our builds. Put on one zero, their energies agreed within 0.13 meV per atom in nine of ten, but about one magnetic run in fifty ended in another state."}, "notes": ["The hull is built from a list of measured and predicted phases of these elements, in the same method. Most of those were relaxed by a learned potential and then loosely by DFT, which in a few left the potential's cell as it was.", "The formation energy leaves out zero-point energy, which matters with so much hydrogen, and in our tests those of compounds rich in N–H bonds lay 0.06 to 0.19 eV per atom below their measured enthalpies.", "An organic compound can lie far above the hull and still keep, since its bonds change only over high barriers.", "The groups are judged by their atoms' distances, and leave out bonds to metals.", "A label such as H1 counts that element's sites, in the structure's order.", "Our list of phases has no other structure of this formula, so none was compared.", "Tb is calculated as trivalent, with its 4f electrons held in the core, so their moment and levels are left out. Its PAW file is pslibrary's, regenerated with an added f projector that was set by agreement with VASP.", "Holding 4f in the core leaves false steps in formation energy from one lanthanide to the next. In our tests against measurement, and relative to La₂O₃, the sesquioxides in plain r²SCAN are bound too weakly by 0.4 eV for each Pr, 0.25 for Nd and 0.1 for Sm, and too strongly by up to 0.1 for Tb to Er and 0.2 for Tm. Gd's and Lu's, with 4f in the valence, are 0.15 and 0.2 too weak on that scale. The steps are smaller in alloys. The energy above the hull mostly cancels these steps. A frozen 4f shell overstates the lanthanides' contraction. In our r²SCAN tests against measured cells, insulators' volumes were typically 2% too large with Pr or Nd and 1 to 2% too small with Dy to Tm, against 0.5% too large with Y, La or Lu. Tb's filled 4f level can really lie above the anions' bands, and narrow the gap greatly. Tb₂O₃'s measured optical gap is 3.8 eV (quoted by Gillen et al., arXiv:1208.0503), while in our test HSE06 gave 5.1 with Tb's 4f shell frozen.", "The gap in r²SCAN+rVV10 is usually too narrow, unless a real 4f level lies inside it."], "values": {"formation_energy_eV_per_atom": -0.807, "energy_above_hull_meV_per_atom": 89, "band_gap_eV": 5.45, "gap_is_direct": false, "least_direct_gap_eV": 5.5, "density_g_per_cm3": 2.14, "volume_Å3_per_atom": 8.36, "magnetic_order_without_4f_moments": "none", "covalent_groups_of_non_metals_per_formula_unit": {"C4H6NO3": 3, "H2O": 3}, "dimensions_of_bonding": 0, "is_polar": true, "nearest_neighbours_Å": {"H–O": 0.99, "N–H": 1.02, "H–C": 1.09, "C–O": 1.25, "Tb–O": 2.33}, "neighbours": {"N": "1 H at 1.02 Å and 2 C at 1.34 and 1.44 Å (C–N–C 120°)", "H1 and H8": "1 O at 0.99 Å, facing 1 O at 1.67 Å (O–H···O 171 to 173°)", "H2, H3, H4, H6 and H7": "1 C at 1.09 Å", "H5": "1 N at 1.02 Å, facing 1 O at 2.00 Å (N–H···O 176°)", "Tb": "9 O (3 at 2.33, 3 at 2.45 and 3 at 2.50 Å)", "C1": "1 O at 1.25 Å, 1 N at 1.34 Å and 1 C at 1.50 Å", "C2": "2 H at 1.09 Å (107° apart), 1 N at 1.44 Å and 1 C at 1.52 Å (N–C–C 115°)", "C3": "2 O at 1.26 and 1.27 Å (120° apart) and 1 C at 1.52 Å", "C4": "3 H at 1.09 Å and 1 C at 1.50 Å", "O1 and O3": "1 C at 1.26 to 1.27 Å and 1 Tb at 2.45 to 2.50 Å", "O2": "2 H at 0.99 Å (108° apart) and 1 Tb at 2.33 Å", "O4": "1 C at 1.25 Å"}, "lowest_mixture_of_other_formulas": [{"formula": "(NH4)2CO3·H2O", "space_group": "Pnma", "share_of_atoms": 0.49, "formation_energy_eV_per_atom": -0.855, "structure_is_from": "OQMD"}, {"formula": "C", "share_of_atoms": 0.202}, {"formula": "H2O", "space_group": "R-3", "share_of_atoms": 0.173, "formation_energy_eV_per_atom": -1.067, "structure_is_from": "the Materials Project"}, {"formula": "Tb(OH)3", "space_group": "P6_3/m", "share_of_atoms": 0.135, "formation_energy_eV_per_atom": -2.169, "structure_is_from": "the Materials Project"}], "energy_above_that_mixture_meV_per_atom": 89}, "structure": {"cell": {"a": 15.96, "c": 5.913}, "sites": [["N", "9b", 0.0786, 0.5957, 0.0062], ["H", "9b", 0.0099, 0.1108, 0.3068], ["H", "9b", 0.0283, 0.3961, 0.1751], ["H", "9b", 0.0281, 0.4852, 0.3529], ["H", "9b", 0.0192, 0.7321, 0.0459], ["H", "9b", 0.0439, 0.8273, 0.4849], ["H", "9b", 0.1425, 0.415, 0.5604], ["H", "9b", 0.1521, 0.7302, 0.857], ["H", "9b", 0.1853, 0.0582, 0.4772], ["Tb", "3a", 0, 0, 0.7289], ["C", "9b", 0.0134, 0.5011, 0.9933], ["C", "9b", 0.0121, 0.7873, 0.1388], ["C", "9b", 0.0324, 0.8687, 0.9761], ["C", "9b", 0.1124, 0.3375, 0.5353], ["O", "9b", 0.0434, 0.122, 0.0363], ["O", "9b", 0.1144, 0.0189, 0.4597], ["O", "9b", 0.1542, 0.1498, 0.7814], ["O", "9b", 0.1594, 0.3613, 0.1441]], "relaxed_in": "r²SCAN+rVV10", "before_relaxation": {"source": "a measured one from the Crystallography Open Database", "space_group": "R3", "cell": {"a": 16.54, "c": 5.955}, "sites": [["N", "9b", 0.0782, 0.5884, 0], ["H", "9b", 0.0143, 0.1118, 0.3318], ["H", "9b", 0.0193, 0.4037, 0.2051], ["H", "9b", 0.0193, 0.4817, 0.3371], ["H", "9b", 0.033, 0.753, 0.0344], ["H", "9b", 0.054, 0.831, 0.4684], ["H", "9b", 0.14, 0.404, 0.5544], ["H", "9b", 0.1433, 0.7107, 0.8341], ["H", "9b", 0.1653, 0.0651, 0.5154], ["Tb", "3a", 0, 0, 0.7356], ["C", "9b", 0.0104, 0.4984, 0.9913], ["C", "9b", 0.0209, 0.7948, 0.1338], ["C", "9b", 0.0364, 0.8732, 0.9778], ["C", "9b", 0.1165, 0.341, 0.5336], ["O", "9b", 0.0424, 0.1196, 0.0405], ["O", "9b", 0.1128, 0.02, 0.4651], ["O", "9b", 0.1487, 0.1481, 0.7864], ["O", "9b", 0.1634, 0.3659, 0.1474]]}}, "measured": ["Measured at 298 K: a = 16.540 Å and c = 5.955 Å (Kameshwar et al., Acta Crystallographica E, 2007; COD 2215550). The relaxed volume is 7.5% smaller. In the measured cell, the relaxed fractional coordinates put every atom but H within 0.14 Å of its measured place, and every H within 0.46 Å. A measured place of H is often rough, above all where it was found with X-rays, which hardly see H and put it too near the atom that it is bonded to."], "notes_on_the_results": {"notes": ["DFT reaches this structure both by itself and after a learned potential has taken the relaxation's first steps. No distortion of lower symmetry was looked for, except any that an order of spins or orbitals brings, so the crystal may be unstable against one.", "Its volume ends 8% smaller than in the measured structure from which it began. The calculation leaves out thermal and zero-point expansion.", "The strongest bonds, judged by their lengths, form separate TbC₁₂O₁₂N₃H₂₄ groups, and the shortest contact between those is H–O at 1.67 Å. Between atoms other than H it is O–O at 2.65 Å.", "The formation energy is relative to N₂ molecules, H₂ molecules, hcp Tb (taken without spin, though weak 5d moments would lower that metal by about 20 meV per atom in r²SCAN with 4f frozen), graphite and O₂ molecules.", "No moments survive from a start with parallel spins.", "The band gap is indirect, from a point near k = (0.97, −0.96, 0.04) to the zone-boundary point k = (0.5, 0, 0.5). The least direct gap lies at the zone-boundary point k = (0.5, 0, 0.5). Here k is in the reciprocal axes of the conventional cell."]}, "run_times": {"relaxation_and_ground_state": ["The learned potential PET-OMat, first guess at the structure, which DFT may not use (52 atoms): 25 s on 4 vCPUs (AMD EPYC).", "Our DFT code, r²SCAN+rVV10 single point, 2 runs (52 atoms, spin-polarised): 15 s (28 k-points) and 18 s (20 k-points) on 16 vCPUs (AMD EPYC).", "Our DFT code, r²SCAN+rVV10 relaxation, 4 runs (52 atoms): from 11 s (28 k-points, 2 steps) to 24 s (20 k-points, 13 steps) on 16 vCPUs, summing to 79 s.", "Our DFT code, r²SCAN+rVV10 single point with band energies, 3 runs (52 atoms, 28 k-points): from 13 s (bands at 19 k-points) to 20 s (bands at 32 k-points) on 16 vCPUs (AMD EPYC), summing to 48 s.", "Together these used 44 vCPU-minutes."]}}